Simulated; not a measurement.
{"formula": "BaCa3I8", "space_group": "R-3m", "property": "one free layer's structure and bands, and the energy to peel it off the crystal", "method": {"name": "r²SCAN+rVV10, with HSE06 for the gap that is marked so", "program": "dft", "known_error": "In our tests its exfoliation energies lay within the wide scatter of measurements for three crystals and 35% under the one measurement for a fourth, the gaps of 11 monolayers were on average a fifth narrower than tunnelling spectra give on a substrate (which itself narrows them), and the ionisation energies of three dichalcogenides were within 0.15 eV of the usual values on a substrate, so that with the narrow gaps their affinities came out 0.4 to 0.6 eV too large, while wide-gap BN's ionisation energy was 1.5 eV too small. Those tests were all without HSE06."}, "notes": ["The layer's other figures leave out spin–orbit coupling.", "The shortest contact between the crystal's layers is I–I.", "The layer was relaxed with about 14 Å of vacuum between its images, keeping its symmetry, and wasn't tested for distortions or unstable vibrations. Its cell is converged to about 0.3% by its stress, with any steps made between relaxations in fixed cells.", "The space group and the ground state are the bulk crystal's, as are the sizes of the errors in the later notes, though their warnings about the method hold for the layer too.", "The remaining notes are on the crystal's structure and ground state.", "The gap of a halide in r²SCAN+rVV10 is typically 25 to 35% too narrow, by our tests.", "With spin–orbit coupling a gap in r²SCAN+rVV10 is usually too narrow, so it needn't be nearer the real one than the gap without."], "caution": "Some of these results are doubtful; see the notes after them.", "structure": {"free_layer": {"layer_group_in_its_standard_setting": "p-3m1", "cell": {"a": 9.263, "b": 9.263, "gamma": 120.0}, "columns": ["element", "x", "y", "height_Å"], "atoms": [["Ba", 0.0, 0.0, 0.0], ["Ca", 0.0, 0.5, 0.0], ["Ca", 0.5, 0.0, 0.0], ["Ca", 0.5, 0.5, 0.0], ["I", 0.179, 0.3581, -1.8], ["I", 0.179, 0.821, -1.8], ["I", 0.6419, 0.821, -1.8], ["I", 0.6667, 0.3333, -1.721], ["I", 0.3333, 0.6667, 1.721], ["I", 0.3581, 0.179, 1.8], ["I", 0.821, 0.179, 1.8], ["I", 0.821, 0.6419, 1.8]], "relaxed_in": "r²SCAN+rVV10"}, "bulk_crystal": {"cell": {"a": 9.286, "c": 20.874}, "sites": [["Ba", "3a", 0, 0, 0], ["Ca", "9e", 0.5, 0, 0], ["I", "6c", 0, 0, 0.2501], ["I", "18h", 0.1542, 0.8458, 0.5815]], "relaxed_in": "r²SCAN+rVV10", "starting_structure": "a calculated one from the Alexandria database"}}, "values": {"exfoliation_energy_meV_per_Å2": 9.5, "exfoliation_energy_meV_per_atom": 59, "layer_band_gap_eV": 4.27, "layer_gap_is_direct": true, "layer_valence_top_at": "Γ", "layer_conduction_bottom_at": "Γ", "layer_band_gap_hse06_eV": 4.9, "layer_band_gap_with_spin_orbit_eV": 3.95, "layer_ionisation_energy_eV": 7.07, "layer_electron_affinity_eV": 2.79, "layer_magnetic_order": "none", "layer_thickness_between_outermost_nuclei_Å": 3.6, "layer_strain_when_freed_percent": -0.2, "layer_spacing_in_the_crystal_Å": 6.96, "shortest_contact_between_layers_Å": 4.21}, "ground_state": {"method": "r²SCAN+rVV10", "program": "dft", "energy_above_hull_meV_per_atom": 43, "magnetic_order": "none"}, "notes_on_the_results": {"notes": ["Where the edges lie is less sure than the gap, since other valleys may come close.", "In HSE06, by the DFT code, at the same positions and without spin–orbit coupling, the layer's gap is 4.90 eV, direct or nearly so. The crystal's gap in HSE06 is 4.39 eV.", "In the DFT code's r²SCAN+rVV10, the layer's gap is 3.95 eV with spin–orbit coupling and 4.27 eV without.", "The remaining notes are on the crystal's structure and ground state.", "The crystal's relaxation began in space group C2/m with 12 atoms in the primitive cell, and ended within 0.03 Å of the higher symmetry of space group R-3m."]}, "run_times": {"this_property": ["r²SCAN+rVV10 single point, 7 runs (12 atoms): from 13 s to 35 s (both of those: 36 k-points) on 4 vCPUs (Intel Xeon), summing to 2.6 min.", "r²SCAN+rVV10 single point, 2 runs (12 atoms, 36 k-points): 4 to 6 s each on 16 vCPUs.", "r²SCAN+rVV10 relaxation in a fixed cell, 3 runs (12 atoms, 9 k-points, cell with vacuum): from 12 s (4 steps) to 17 s (5 steps) on 16 vCPUs (Intel Xeon), summing to 42 s.", "r²SCAN+rVV10 single point with band energies, 4 runs (12 atoms, 9 k-points, cell with vacuum): from 9 s (bands at 19 k-points) to 43 s (bands at 43 k-points) on 16 vCPUs, summing to 1.9 min.", "HSE06 single point with band energies (12 atoms, 4 k-points, bands at 2 k-points, cell with vacuum): 25 s on 32 vCPUs (Intel Xeon).", "HSE06 single point (12 atoms, 12 k-points): 25 s on 16 vCPUs (Intel Xeon).", "r²SCAN+rVV10+SOC single point with band energies, 2 runs (12 atoms, 9 k-points, cell with vacuum): 15 s (with a search for the band edges over many further k-points) and 35 s (bands at 10 k-points) on 16 vCPUs.", "Together these used 87 vCPU-minutes."]}}